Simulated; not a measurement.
{"formula": "Ag3Sn", "space_group": "I4/mmm", "property": "relaxed structure and formation energy", "method": {"name": "r²SCAN", "program": "dft", "known_error": "On alloys and other crystals with few anions or none in our tests, it missed measured formation enthalpies by 0.05 eV per atom and volumes by 1.5% on average. Its competing phases and elements may have used one too. Put on one zero, their energies agreed within 0.13 meV per atom in nine of ten, but about one magnetic run in fifty ended in another state."}, "notes": ["A learned potential took the relaxation's first steps, and DFT finished it. No distortion of lower symmetry was looked for, except any that an order of spins or orbitals brings, so the crystal may be unstable against one.", "The values with spin–orbit coupling rest on a further run, with no atom moved. All the others leave it out.", "The hull is built from a list of measured and predicted phases of these elements, in the same method. Most of those were relaxed by a learned potential and then loosely by DFT, which in a few left the potential's cell as it was.", "In our tests the cohesive energies of 22 transition metals missed by 0.4 eV per atom on average, and a compound carries its elements' errors in proportion.", "The states at the Fermi level are averaged over about 0.1 eV.", "A label such as Ag1 counts that element's sites, in the structure's order.", "The formation energy is relative to fcc Ag and grey Sn.", "r²SCAN puts grey tin, the reference for Sn, about 0.1 eV per atom too far below white tin, the metal (against the real difference in Mehl et al., arXiv:2010.07168). So a metal's formation energy can be about 0.1 eV too high for each Sn atom, as our fit to measured intermetallics also finds, with a wide scatter. That changes its energy above the hull only where elemental Sn is a competing phase."], "structure": {"cell": {"a": 4.24, "c": 8.396}, "sites": [["Ag", "2a", 0, 0, 0], ["Ag", "4d", 0, 0.5, 0.25], ["Sn", "2b", 0, 0, 0.5]], "relaxed_in": "r²SCAN", "before_relaxation": {"source": "a calculated one from the Alexandria database", "space_group": "I4/mmm", "cell": {"a": 4.254, "c": 8.6}, "sites": [["Ag", "2a", 0, 0, 0], ["Ag", "4d", 0, 0.5, 0.25], ["Sn", "2b", 0, 0, 0.5]]}}, "values": {"formation_energy_eV_per_atom": 0.042, "energy_above_hull_meV_per_atom": 42, "cohesive_energy_eV_per_atom": 2.93, "band_gap_eV": 0.0, "states_at_fermi_level_per_eV_per_atom": 0.3, "unenhanced_sommerfeld_coefficient_mJ_per_K2_per_mol_of_atoms": 0.71, "density_g_per_cm3": 9.73, "volume_Å3_per_atom": 18.87, "magnetic_order": "none", "formation_energy_with_spin_orbit_eV_per_atom": 0.044, "band_gap_with_spin_orbit_eV": 0.0, "states_at_fermi_level_with_spin_orbit_per_eV_per_atom": 0.3, "dimensions_of_bonding": 3, "is_polar": false, "nearest_neighbours_Å": {"Ag–Ag": 2.98, "Ag–Sn": 2.98}, "neighbours": {"Ag1": "8 Ag at 2.98 Å and 4 Sn at 3.00 Å [cuboctahedron]", "Ag2": "8 Ag (4 at 2.98 and 4 at 3.00 Å) and 4 Sn at 2.98 Å [cuboctahedron]", "Sn": "12 Ag (8 at 2.98 and 4 at 3.00 Å) [cuboctahedron]"}, "lowest_mixture_of_other_formulas": [{"formula": "Ag", "share_of_atoms": 0.75}, {"formula": "Sn", "share_of_atoms": 0.25}], "energy_above_that_mixture_meV_per_atom": 42}, "measured": ["Measured on Ag3Sn (Pmmn): band gap 0 eV (a metal, no gap).", "Measured on Ag3Sn (Cu3Ti type (oP8), Pmmn): density 9.93 g/cm³.", "Measured on Ag3Sn (Pmmn): density 9.83 g/cm³ (aged filings).", "Measured on Ag3Sn (Pmmn): formation enthalpy -18.8 kJ/mol (extrapolated from measurements at 327 to 427 K, at 298 K, by electromotive force measurements).", "Measured on Ag3Sn (ε, Pmmn): formation enthalpy -16.7 kJ/mol (298 K, nominal composition Ag0.744Sn0.256, tin solution calorimetry).", "Measured on Ag3Sn (Pmmn): formation enthalpy -18.76 kJ/mol (298.15 K, solid-state EMF at 327-427 K).", "Measured on Ag3Sn (Pmmn): volume 18.49 Å³/atom (diffraction)."], "notes_on_the_results": {"notes": ["Another structure of this formula, one built by analogy in space group Cmcm, lies 23 meV per atom below the crystal. That structure has a formation energy of 0.018 eV per atom and 18.9 Å³ per atom, and is listed with 32 atoms in its primitive cell. On its own mesh of k-points, that structure's gap is zero in r²SCAN.", "Another structure of this formula, a measured one (COD 9011118) in space group Pmmn, lies 21 meV per atom below the crystal.", "No lower state came from starting with parallel spins."]}, "run_times": {"relaxation_and_ground_state": ["The learned potential PET-MAD, first guess at the structure, which DFT may not use (4 atoms): 9 s on 4 vCPUs (Intel Xeon).", "r²SCAN single point, 4 runs (4 atoms): from 4 s (432 k-points, light settings) to 5 s (432 k-points, spin-polarised, light settings) on 4 vCPUs (AMD EPYC), summing to 19 s.", "r²SCAN relaxation (4 atoms, 600 k-points, 4 steps): 7 s on 4 vCPUs (AMD EPYC).", "r²SCAN relaxation (4 atoms, 3,200 k-points, 8 steps): 11 s on 16 vCPUs (AMD EPYC).", "r²SCAN single point with band energies (4 atoms, 600 k-points, bands at 278 k-points): 9 s on 4 vCPUs (AMD EPYC).", "r²SCAN single point with density of states (4 atoms, 2,025 k-points): 11 s on 4 vCPUs (AMD EPYC).", "r²SCAN+SOC single point with density of states (4 atoms, 2,025 k-points): 12 s on 16 vCPUs (AMD EPYC).", "Together these used 9.8 vCPU-minutes."]}}